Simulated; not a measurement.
{"formula": "Ge3N4", "space_group": "P31c", "property": "spin–orbit splittings at the band edges", "method": {"name": "r²SCAN with spin–orbit coupling", "program": "dft", "known_error": "In our tests on 11 semiconductors with no atom heavier than tellurium, r²SCAN's split-off energies were typically 5% under the measured ones (in Carrier and Wei, arXiv:cond-mat/0403409), while its gaps are usually too narrow, and its spin splittings have had only one test against measurement (Sakano et al., arXiv:1205.3005)."}, "notes": ["The bands, and so the gap, were made self-consistent with spin–orbit coupling, with no atom moved.", "Coordinates of k are in the reciprocal axes of the conventional cell.", "The remaining notes are on the crystal's structure and ground state.", "The gap in r²SCAN is typically 20 to 30% too narrow, by our tests."], "values": {"r²SCAN_gap_without_the_coupling_eV": 2.77, "r²SCAN_gap_with_the_coupling_eV": 2.77, "valence_top_at": "near k = (0.33, 0.33, 0.01)", "conduction_bottom_at": "Γ", "valence_spin_splitting_meV": 0, "conduction_spin_splitting_meV": 0, "conduction_spin_splitting_coefficient_α_eV_Å": "under 0.05"}, "structure": {"cell": {"a": 8.215, "c": 5.939}, "sites": [["Ge", "6c", 0.0823, 0.5115, 0], ["Ge", "6c", 0.0859, 0.8326, 0.2963], ["N", "2a", 0, 0, 0.2971], ["N", "2b", "1/3", "2/3", 0.9391], ["N", "6c", 0.0032, 0.6835, 0.0427], ["N", "6c", 0.0447, 0.3885, 0.2722]], "relaxed_in": "r²SCAN", "starting_structure": "a calculated one from the Materials Project"}, "ground_state": {"method": "r²SCAN", "program": "dft", "energy_above_hull_meV_per_atom": 0, "magnetic_order": "none"}, "notes_on_the_results": {"notes": ["Without the coupling, neither edge is a threefold level that lies clear of the other bands, so no split-off energy is given.", "Spins at the valence edge: the band's two branches lie within 1 meV of each other. The edge is a valley away from the k-points at which time reversal makes them meet, so it has no Rashba coefficient.", "Spins at the conduction edge: the band's two branches lie within 1 meV of each other. Near Γ they have no splitting that is linear in k, or one with a coefficient under 0.05 eV Å."]}, "run_times": {"this_property": ["r²SCAN+SOC single point with band energies (28 atoms, 36 k-points, with a search for the band edges): 9.2 min on 16 vCPUs (AMD EPYC)."]}}